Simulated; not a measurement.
{"formula": "Mg3Al2Se6", "space_group": "R3", "property": "band gap", "method": {"name": "HSE06, without phonons or spin–orbit coupling, but for the values that name the coupling", "program": "dft", "known_error": "In our tests on 150 semiconductors to which it gave 1 to 4 eV, HSE06 missed the measured gap by 0.3 eV on average, and was up to about 1 eV too narrow in ionic ones."}, "notes": ["HSE06's band edges were sought on its k-mesh, at points where the ground state's bands lie at or near their edges, and where its own levels pointed to a narrower gap. So a place that symmetry doesn't fix is usually taken from those bands, and is only rough.", "Coordinates of k are in the reciprocal axes of the conventional cell."], "values": {"band_gap_eV": 3.16, "gap_type": "indirect", "valence_top_at": "near k = (0.23, −0.11, 0.02)", "conduction_bottom_at": "Γ", "least_direct_gap_eV": 3.19, "least_direct_gap_at": "Γ", "band_gap_with_spin_orbit_eV": 3.13}, "structure": {"cell": {"a": 7.109, "c": 19.646}, "sites": [["Mg", "9b", 0.0048, 0.3133, 0], ["Al", "3a", 0, 0, 0.1686], ["Al", "3a", 0, 0, 0.5046], ["Se", "3a", 0, 0, 0.2907], ["Se", "3a", 0, 0, 0.6276], ["Se", "3a", 0, 0, 0.9449], ["Se", "9b", 0.0251, 0.3348, 0.1315]], "relaxed_in": "r²SCAN+rVV10", "starting_structure": "a calculated one, made by putting other elements into a structure from the Materials Project or the Crystallography Open Database and relaxing it with the learned potential PET-OMat"}, "ground_state": {"method": "r²SCAN+rVV10", "program": "dft", "energy_above_hull_meV_per_atom": 49, "band_gap_eV": 2.74, "magnetic_order": "none"}, "notes_on_the_results": {"notes": ["At their nearest, the two edges' k-points lie 0.21 Å⁻¹ apart.", "The gap with spin–orbit coupling is HSE06's, less the 0.03 eV that the coupling takes from the gap in r²SCAN on this structure."]}, "run_times": {"this_property": ["HSE06 single point with band energies (11 atoms, 50 k-points, bands at 3 k-points): 48 s on 16 vCPUs (AMD EPYC).", "r²SCAN single point, 2 runs (11 atoms): 13 s (50 k-points) and 27 s (162 k-points) on 4 vCPUs (AMD EPYC).", "r²SCAN single point with band energies, 3 runs (11 atoms, 50 k-points): from 18 s (bands at 15 k-points) to 25 s (bands at 32 k-points) on 4 vCPUs (AMD EPYC), summing to 65 s.", "r²SCAN+SOC single point with band energies (11 atoms, 50 k-points, with a search for the band edges over many further k-points): 45 s on 16 vCPUs (AMD EPYC).", "Together these used 32 vCPU-minutes.", "Of these, the runs added for a study of the band edges with spin–orbit coupling (methods run: r²SCAN, r²SCAN+SOC) used 19 vCPU-minutes.", "A calculation may also rest on runs that weren't added for it."]}}